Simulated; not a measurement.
{"formula": "Pa2NHSe2", "space_group": "Ibam", "property": "relaxed structure and formation energy", "method": {"name": "r²SCAN", "program": "dft", "known_error": "On compounds of Pa to Cm in our tests, with or without rVV10, it missed over 50 measured formation enthalpies by 0.07 to 0.08 eV per atom and 147 volumes by 2.2% on average. Its competing phases and elements may have used any of our builds. Put on one zero, their energies agreed within 0.13 meV per atom in nine of ten, but about one magnetic run in fifty ended in another state."}, "notes": ["A learned potential took the relaxation's first steps, and DFT finished it. No distortion of lower symmetry was looked for, except any that an order of spins or orbitals brings, so the crystal may be unstable against one.", "The values with spin–orbit coupling rest on a further run, with no atom moved and the spins started along c. All the others leave it out. With Pa to Cm we haven't tested the coupling's effect on the formation energy against measurement, and it can differ much between functionals and between programs.", "The hull is built from a list of measured and predicted phases of these elements, in the same method. Most of those were relaxed by a learned potential and then loosely by DFT, which in a few left the potential's cell as it was.", "In our tests the cohesive energies of Th to Cm missed by up to 1 eV per atom.", "The states at the Fermi level are averaged over about 0.1 eV.", "Our list of phases has no other structure of this formula, so none was compared.", "Few compounds of Pa have been made, so a missing competing phase is likelier than usual.", "A partly filled 5f shell has several states in r²SCAN, and a calculation can end in one that is up to 0.1 eV per atom above the lowest, with another gap and another ranking of the magnetic orders. In our tests, r²SCAN's volumes for metals with moments on uranium, plutonium or americium ran from 6% too small to 15% too large.", "Protactinium has no stable isotope, so this crystal is radioactive.", "r²SCAN can give a metal moments that are too large, or that the real one lacks, and can choose the wrong order."], "caution": "Some of these results are doubtful; see the notes after them.", "structure": {"cell": {"a": 5.504, "b": 13.95, "c": 5.625}, "sites": [["Pa", "8j", 0.2263, 0.0954, 0], ["N", "4a", 0, 0, 0.25], ["H", "4b", 0.5, 0, 0.25], ["Se", "8j", 0.231, 0.3226, 0]], "relaxed_in": "r²SCAN", "before_relaxation": {"source": "a calculated one from the Alexandria database", "space_group": "Ibam", "cell": {"a": 5.496, "b": 13.881, "c": 5.572}, "sites": [["Pa", "8j", 0.2291, 0.0948, 0], ["N", "4a", 0, 0, 0.25], ["H", "4b", 0.5, 0, 0.25], ["Se", "8j", 0.2322, 0.3228, 0]]}}, "values": {"formation_energy_eV_per_atom": -1.585, "energy_above_hull_meV_per_atom": 14, "cohesive_energy_eV_per_atom": 5.74, "band_gap_eV": 0.0, "states_at_fermi_level_per_eV_per_atom": 0.29, "unenhanced_sommerfeld_coefficient_mJ_per_K2_per_mol_of_atoms": 0.68, "density_g_per_cm3": 9.77, "volume_Å3_per_atom": 18.0, "magnetic_order": "ferromagnetic", "kind_of_order_is_decided_in_this_method": false, "net_moment_μB_per_formula_unit": 1.96, "formation_energy_with_spin_orbit_eV_per_atom": -1.592, "band_gap_with_spin_orbit_eV": 0.0, "states_at_fermi_level_with_spin_orbit_per_eV_per_atom": 0.53, "dimensions_of_bonding": 3, "is_polar": false, "nearest_neighbours_Å": {"Pa–N": 2.3, "Pa–H": 2.45, "Pa–Se": 2.96}, "neighbours": {"Pa": "2 N at 2.30 Å (N–Pa–N 75°), 2 H at 2.45 Å and 5 Se at 2.96 to 3.17 Å [1 more Se at 3.81 Å]", "N": "4 Pa at 2.30 Å", "H": "4 Pa at 2.45 Å", "Se": "5 Pa at 2.96 to 3.17 Å"}, "shortest_distances_of_other_pairs_Å": {"Pa–Pa": 3.64}, "lowest_mixture_of_other_formulas": [{"formula": "Pa2HSe3", "space_group": "Pnma", "share_of_atoms": 0.333, "formation_energy_eV_per_atom": -1.472, "structure_is_from": "Alexandria"}, {"formula": "Pa2N2Se", "space_group": "P-3m1", "share_of_atoms": 0.278, "formation_energy_eV_per_atom": -2.015, "structure_is_by_analogy": true}, {"formula": "PaH2Se", "space_group": "Pmmn", "share_of_atoms": 0.222, "formation_energy_eV_per_atom": -0.954, "structure_is_by_analogy": true}, {"formula": "PaNSe", "space_group": "P4/nmm", "share_of_atoms": 0.167, "formation_energy_eV_per_atom": -2.018, "structure_is_from": "Alexandria"}], "energy_above_that_mixture_meV_per_atom": 14}, "notes_on_the_results": {"notes": ["Through its 2 N, 2 H and 5 Se, Pa shares faces with 4 Pa, edges with 8 Pa, and corners with 4 Pa.", "The formation energy is relative to tetragonal Pa, N₂ molecules, H₂ molecules and trigonal Se.", "The moments on protactinium are the spins alone, without the orbital moment, which opposes the spin and is usually as large or larger. The real moments on protactinium, and their order, may be quite different, and in many such metals they vanish.", "The magnetic order is undecided, since the lowest states are too close to rank with confidence.", "It has no gap, as the valence and conduction bands overlap, by at least 0.33 eV. DFT can miss strong correlation in the 5f bands of protactinium, so the real states at the Fermi level may be quite different.", "With spin–orbit coupling it has no gap, as the valence and conduction bands, of both spins together, overlap by at least 0.30 eV. Without it there is none, as they overlap by at least 0.33 eV. The two overlaps come from different k-points, so a change in them needn't all be the coupling's. Spin–orbit coupling's change in the states at the Fermi level is so large that it may come from a sharp peak in the density of states, and is then unreliable."]}, "run_times": {"relaxation_and_ground_state": ["The learned potential PET-MAD, first guess at the structure, which DFT may not use (12 atoms): 18 s on 4 vCPUs (Intel Xeon).", "r²SCAN single point, 2 runs (12 atoms): 7 s (200 k-points, light settings) and 17 s (48 k-points, spin-polarised) on 4 vCPUs.", "r²SCAN single point, 18 runs (spin-polarised): from 11 s (24 atoms, 100 k-points, light settings) to 58 s (24 atoms, 200 k-points) on 16 vCPUs, summing to 6.8 min.", "r²SCAN relaxation (12 atoms, 200 k-points, spin-polarised, 6 steps): 41 s on 16 vCPUs (Intel Xeon).", "r²SCAN single point with band energies, 4 runs (12 atoms, 400 k-points, spin-polarised): from 22 s (bands at 16 k-points) to 37 s (bands at 14 k-points) on 16 vCPUs (Intel Xeon), summing to 1.9 min.", "r²SCAN single point with density of states (12 atoms, 135 k-points, 1,080-point k-mesh for the density of states, spin-polarised): 29 s on 16 vCPUs (Intel Xeon).", "r²SCAN+SOC single point with density of states (12 atoms, 135 k-points, 1,080-point k-mesh for the density of states): 81 s on 16 vCPUs (Intel Xeon).", "r²SCAN+SOC single point with band energies (12 atoms, 135 k-points, bands at 14 k-points): 43 s on 16 vCPUs (Intel Xeon).", "Together these used 3.2 vCPU-hours."]}}